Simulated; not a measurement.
{"formula": "Ag2B2Se3S", "space_group": "C2", "property": "large polarons", "method": {"name": "r²SCAN, by Fröhlich's model and Feynman's solution of it, from the band masses, the Born charges and the vibrations at Γ", "program": "dft", "known_error": "In our tests on six simple semiconductors and halides, the electrons' coupling lay within 20% of the value that follows from measurements in five (listed by Devreese, arXiv:cond-mat/0004497) and was half of it in CuCl (whose measured phonon we took from memory), and holes, edges of d or f bands and compounds of Pb, Bi or Po weren't tested."}, "notes": ["Spin–orbit coupling is left out. Where an edge is made of the levels of Se, other than s levels, it can change that carrier's mass severalfold, and the other values change with the mass.", "Masses are in electron masses, at the polar phonons' energy from each band edge, and α is the Fröhlich coupling. The model leaves out short-range forces, which can trap a carrier whatever its α.", "Here k is in the reciprocal vectors of the cell that is given.", "The remaining notes are on the crystal's structure and ground state.", "r²SCAN puts Cu's and Ag's filled d levels too high, so such a compound's gap is typically 0.6 to 1.1 eV too narrow, and can close."], "caution": "Some of these results are doubtful; see the notes after them.", "structure": {"cell": {"a": 10.327, "b": 5.816, "c": 5.63, "beta": 120.14}, "sites": [["Ag", "4c", 0.1112, 0, 0.8799], ["B", "4c", 0.1215, 0.4686, 0.3835], ["Se", "2a", 0, 0.6316, 0], ["Se", "4c", 0.2601, 0.2323, 0.3364], ["S", "2b", 0, 0.3084, 0.5]], "relaxed_in": "r²SCAN", "starting_structure": "a guess, made by putting other elements into a known structure and scaling its cell"}, "values": {"electron_frohlich_coupling": 0.383, "electron_polaron_binding_meV": 11, "electron_polaron_mass_m_e": 0.32, "hole_frohlich_coupling": null, "hole_polaron_binding_meV": null, "hole_polaron_mass_m_e": null, "mean_longitudinal_polar_phonon_meV": 29}, "ground_state": {"method": "r²SCAN", "program": "dft", "energy_above_hull_meV_per_atom": 64, "magnetic_order": "none"}, "notes_on_the_results": {"notes": ["ε∞ is 7.92 and ε₀ is 10.3, and 1/ε∞ − 1/ε₀, as a mean over directions, is 0.0291. The longitudinal polar modes that screen most lie between 10 and 79 meV. One mean stands for them only roughly.", "Electrons, at Γ: the conductivity mass is 0.30, and α uses ⟨√m⟩² = 0.31. Summed over the polar modes, α is 0.38, and with a mean phonon of 29 meV the length √(ħ/2mω) is 20.7 Å. The polaron is bound by 11.2 meV, and its mass is 0.32.", "Holes, at Γ: the conductivity mass is 0.38, and α uses ⟨√m⟩² = 0.45. Summed over the polar modes, α is 0.47, and with a mean phonon of 29 meV the length √(ħ/2mω) is 17.2 Å. The polaron is bound by 13.5 meV, and its mass is 0.42. With the band's anisotropy, the coupling is taken to add to the polaron's mass as α = 0.56 would in a round band. By direction and band, the masses run from about 0.18 to 0.99 or more, so one mass stands for them only roughly. None of these numbers for the holes counts as a value, since in r²SCAN another valley at a point near k = (0, 0.64, 0), or a flat stretch of the band, lies within 0.05 eV of their edge, and the model leaves that out.", "The remaining notes are on the crystal's structure and ground state.", "The crystal's relaxation moved far from the starting structure."]}, "run_times": {"this_property": ["r²SCAN DFPT Γ-point phonons, permittivity and Born charges with their ground state (8 atoms, 120 k-points, 6×6×6 k-mesh for the density and further k-points of its own for the field's response): 72 s on 16 vCPUs (AMD EPYC).", "r²SCAN single point with band energies, 4 runs (8 atoms, 4×4×4 k-mesh): from 9 s (bands at 16 k-points) to 22 s (bands at 105 k-points) on 4 vCPUs (AMD EPYC), summing to 56 s.", "Together these used 23 vCPU-minutes."]}}